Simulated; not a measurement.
{"step": "MoOCl* → MoO* + Cl*", "face": "Mo(321)", "about": "Part of a network of reactions for the thermal atomic layer deposition of Mo on itself. The slab was cut from the crystal at rev-vdW-DF2's lattice (a = 3.149 Å), and is 8.2 Å thick, with its lowest 45% of atoms held. It has narrow (110) terraces, between close-packed steps. In rev-vdW-DF2's tests of this slab with Cl, CO and an adatom, a finer k-mesh than the energies' moved an energy of adsorption by up to 0.02 eV (0.9%), a wider cell (where the site was the same) by 0.010 eV (0.5%), and more held layers by 0.007 eV (0.4%), where the percentages are of those energies' mean size.", "method": "Plane-wave PAW DFT in our DFT code. rev-vdW-DF2 made the structures and vibrations, from starts that learned potentials proposed, and r²SCAN+rVV10, optB88-vdW and RPBE are single points on those structures. optB88-vdW is close kin to rev-vdW-DF2, so their agreement shows little, and RPBE has no dispersion, so it binds large fragments too weakly. A star marks what is adsorbed. Each fragment is alone in its cell on a clean face, where a film that grows is crowded and rough. Energies are electronic, with no zero-point energy unless they say so. The slab is Mo66, with its lowest 30 atoms held, in a cell of 1.11 nm² by 22.5 Å, with a dipole correction. Its k-mesh is 2×2 shifted for structures and 3×3 for energies, which are extrapolated from a Gaussian smearing of 0.2 eV. Each energy had a search for lower electronic states. rev-vdW-DF2's also tested for a magnet, and the other methods have spin only where it found one. Wavenumbers are with the slab held still, so by the reduced mass the stretch of a bond to one of its atoms is too low, by up to about half where that atom is much the lighter. Reactants and products are each at their lowest found, and apart, from runs that aren't among those timed here. Atoms count as bonded within 1.22 times the sum of their covalent radii plus 0.1 Å, and hollows of different stacking aren't told apart.", "search": "The learned potential PET-MAD began 18 scans and 40 guesses with the bonds half made, and refined the lowest, which it also tried at 24 other places. Another learned potential climbed from 32 copies of the lowest tops. DFT tried 3 of the lowest paths, and a lower one may exist. Moves between sites and conformers are taken to be faster than the step. One calculator jumped between all these structures, which is the likely cause of any warning on its trajectory's energy.", "known_errors": ["Against 15 barriers of small molecules on Ru, Rh, Ir and NiAl, derived from measurements (three are those of functionals that match molecular beams, one of them RPBE), the mean absolute error was 0.41 eV (46% of the mean size) in rev-vdW-DF2, 0.50 (55%) in r²SCAN+rVV10, 0.35 (39%) in optB88-vdW and 0.16 (18%) in RPBE. On average rev-vdW-DF2 put the 7 from the gas 0.56 eV (77%) too low, the 5 splittings on the surface 0.29 eV (31%) too low and the 3 recombinations 0.28 eV (22%) too high. In rev-vdW-DF2, 29 differences between them of over 0.2 eV (0.87 on average) were 58% off, and 86% had the right sign. So rev-vdW-DF2 missed our pass mark (0.2 eV and 25%, with differences under 50% off and 85% right in sign). RPBE met it. Trends between faces are barely tested. No measured case had a halogen, a precursor or a large ligand, or was on Mo or a silicide.", "In all 26 whole reactions that were checked against tabulated enthalpies (of metal halides, carbonyls and RuO₄), all four methods put the way from the gaseous precursor to the film too far uphill, by a mean 1.6 to 1.9 eV a molecule (47% to 57% of the mean size). Their spread doesn't show this error, and how it's shared among the steps is unknown.", "A random 162 steps were searched again on PET-MAD alone, about three times as hard and from another seed. In rev-vdW-DF2 its top was over 0.1 eV lower (about 14% of a typical barrier) in 24, and that much higher in 11. Only 10 of the lower ones were converged saddles that lead to the products, and those were at most 0.5 eV lower.", "As a test of the program alone, VASP made r²SCAN+rVV10 single points on the same structures for 1099 steps of smaller fragments without spin. Its barriers differed from our DFT code's by a mean 0.004 eV (0.6% of their mean size), and by at most 0.03."], "outcome": "The top is a saddle that was converged on DFT's forces, with a negative curvature along its mode. DFT relaxations from its two sides gave the structures before and after it. Those could stop at 0.05 eV/Å, so either may be a shelf and no true minimum.", "top_above_the_reactants_eV": {"rev-vdW-DF2": 0.11, "r²SCAN+rVV10": 0.06, "optB88-vdW": 0.13, "RPBE": 0.13, "range": "0.07 eV, 65% of their mean size (0.07 eV without RPBE)"}, "reaction_energy_eV": {"rev-vdW-DF2": -0.42, "r²SCAN+rVV10": -0.52, "optB88-vdW": -0.42, "RPBE": -0.53, "range": "0.11 eV, 23% of their mean size (0.10 eV without RPBE)", "signs": "agree"}, "rates": {"about": "By transition-state theory, at kT/h over the highest in free energy of the top and the two sides, with no tunnelling, diffusion or count of equivalent paths. Where two fragments meet, a constant is per site, and is to be multiplied by both coverages. The adsorbate's atoms vibrate harmonically on a rigid slab, with imaginary modes and those under 50 cm⁻¹ raised to that, which understates the entropy of what is loosely bound.", "°C": [200, 300, 400], "forward": {"rev-vdW-DF2_zero_point_change_to_the_top_eV": -0.01, "rev-vdW-DF2_prefactor_over_the_top_at_300_°C_per_s": "2.6e+12", "log10_rate_constant_per_s": {"rev-vdW-DF2": [11.3, 11.5, 11.7], "r²SCAN+rVV10": [11.9, 12.0, 12.0], "optB88-vdW": [11.1, 11.4, 11.5], "RPBE": [11.1, 11.3, 11.5], "range": [0.8, 0.7, 0.5], "range_without_RPBE": [0.8, 0.6, 0.5]}}, "backward": {"rev-vdW-DF2_zero_point_change_to_the_top_eV": -0.01, "rev-vdW-DF2_prefactor_over_the_top_at_300_°C_per_s": "2.7e+12", "log10_rate_constant_per_s": {"rev-vdW-DF2": [6.8, 7.8, 8.5], "r²SCAN+rVV10": [6.4, 7.4, 8.2], "optB88-vdW": [6.7, 7.7, 8.4], "RPBE": [5.5, 6.7, 7.6], "range": [1.3, 1.1, 0.9], "range_without_RPBE": [0.4, 0.4, 0.3]}}}, "in_rev-vdW-DF2": {"apart": {"MoOCl*": "Mo to 6 Mo; Cl to 1 Mo; O to 2 Mo", "MoO*": "Mo to 6 Mo; O to 2 Mo", "Cl*": "Cl to 2 Mo"}, "along_the_path": {"before": {"eV_against_the_top_on_the_structures_mesh": -0.12, "parting_Mo1–Cl2_Å": 2.5, "bonded": "Mo to 6 Mo; Cl to 2 Mo; O to 2 Mo"}, "top": {"eV_against_the_top_on_the_structures_mesh": 0.0, "parting_Mo1–Cl2_Å": 2.94, "bonded": "Mo to 6 Mo; Cl to 2 Mo; O to 2 Mo"}, "after": {"eV_against_the_top_on_the_structures_mesh": -0.51, "parting_Mo1–Cl2_Å": 5.04, "bonded": "Mo to 6 Mo; Cl to 2 Mo; O to 2 Mo"}}, "at_the_top": {"bonds_to_the_slab_Å": {"Mo1–Mo(s)": [2.44, 2.6, 2.78, 2.96, 3.01, 3.07], "Cl2–Mo(s)": [2.55, 2.57], "O3–Mo(s)": [2.02, 2.08]}, "own_bonds_Å": {"Mo1–Cl2": 2.94, "Mo1–O3": 2.03}, "bader_charge_e": -1.31, "bader_charges_e": {"Mo1": 0.42, "Cl2": -0.63, "O3": -1.09}, "work_function_eV": {"clean": 4.45, "with_it": 4.49}, "d_band_centre_of_the_bonded_atoms_when_clean_eV": -0.19, "largest_move_of_a_slab_atom_Å": 0.15, "wavenumbers_cm-1": "98i 106 120 126 179 219 308 384 497", "structure_Å": "Mo1 0.00 0.00 0.76; Cl2 2.48 1.24 1.74; O3 -1.52 -1.15 1.47; Mo(s) 1.12 -1.75 -1.42; Mo(s) -0.93 0.16 -1.49; Mo(s) -0.01 2.56 -0.72; Mo(s) 2.04 0.66 -0.70; Mo(s) -0.87 -2.54 0.07; Mo(s) -2.94 -0.63 0.14; Mo(s) 2.94 3.12 0.05"}}, "run_times": ["a search for a fragment's poses with the learned potential PET-MAD (69 atoms): 402 s on 16 vCPUs (AMD EPYC).", "a search for a step's saddles with the learned potential PET-MAD (69 atoms): 358 s on 16 vCPUs (AMD EPYC).", "rev-vdW-DF2 search for a saddle and its ends in our DFT code, with the learned potential PET-MAD choosing the steps (69 atoms): 1,322 s on 16 vCPUs (AMD EPYC).", "rev-vdW-DF2 relaxation of a slab in our DFT code (66 atoms): 29 s on 16 vCPUs (AMD EPYC).", "rev-vdW-DF2 single point on a slab in our DFT code, with a search for lower electronic states, 3 runs (66 to 69 atoms): 15 to 358 s each on 16 vCPUs (AMD EPYC).", "r²SCAN+rVV10 single point on a slab in our DFT code, with a search for lower electronic states, 2 runs (66 to 69 atoms): 109 to 194 s each on 16 vCPUs (AMD EPYC).", "optB88-vdW single point on a slab in our DFT code, with a search for lower electronic states, 2 runs (66 to 69 atoms): 31 to 73 s each on 16 vCPUs (AMD EPYC).", "RPBE single point on a slab in our DFT code, with a search for lower electronic states, 2 runs (66 to 69 atoms): 29 to 63 s each on 16 vCPUs (AMD EPYC).", "searches for saddles and their ends with a learned potential, and not DFT (69 atoms): 23 s on one shared H100.", "rev-vdW-DF2 force constants of an adsorbate by finite differences in our DFT code (69 atoms): 340 s on 16 vCPUs (AMD EPYC)."]}